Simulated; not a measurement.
{"formula": "LiLa2PuS5", "space_group": "Cmc2_1", "property": "refractive index and optical absorption", "method": {"name": "r²SCAN by independent particles, moved to HSE06's gap, without excitons, local fields, phonons or spin–orbit coupling", "program": "dft", "known_error": "In our test on PbTe, whose gap spin–orbit coupling nearly closes, this method falsely made it a solar cell of 28% efficiency."}, "notes": ["Spin–orbit coupling, which is left out, splits a partly filled f shell, and may change the gap and this spectrum markedly.", "The onsets share the error of HSE06's gap. We have no test on such magnets, and in our tests on four magnetic dioxides of actinides HSE06 missed the measured gap by 0.3 eV on average.", "The remaining notes are on the crystal's structure and ground state.", "A partly filled 5f shell has several states in r²SCAN, and a calculation can end in one that is up to 0.1 eV per atom above the lowest, with another gap and another ranking of the magnetic orders.", "r²SCAN puts the filled 5f levels of plutonium too high and the empty ones too low, so the real gap may be much wider than r²SCAN's.", "The ground state's band edges weren't searched for again with spin–orbit coupling, so its gap with that may be too wide. The ground state's two gaps alone don't show whether spin–orbit coupling has inverted the bands.", "With spin–orbit coupling a gap in r²SCAN is usually too narrow, unless the bands are inverted, so it needn't be nearer the real one than the gap without.", "r²SCAN can choose the wrong magnetic order, or give one to a crystal that really has none."], "caution": "Some of these results are doubtful; see the notes after them.", "structure": {"cell": {"a": 4.078, "b": 16.753, "c": 12.085}, "sites": [["Li", "4a", 0, 0.0116, 0], ["La", "4a", 0, 0.378, 0.1835], ["La", "4a", 0, 0.3891, 0.7976], ["Pu", "4a", 0, 0.3041, 0.4815], ["S", "4a", 0, 0.0021, 0.1978], ["S", "4a", 0, 0.1371, 0.4822], ["S", "4a", 0, 0.1957, 0.1389], ["S", "4a", 0, 0.209, 0.8237], ["S", "4a", 0, 0.4565, 0.4146]], "relaxed_in": "r²SCAN", "starting_structure": "a calculated one from the Alexandria database"}, "values": {"refractive_index_at_long_wavelengths": 2.53, "electronic_permittivity": 6.38, "refractive_index_at_589_nm": 2.74, "refractive_index_at_589_nm_by_polarisation": {"along a": 2.9, "along b": 2.72, "along c": 2.61}, "birefringence_at_long_wavelengths": 0.034, "birefringence_at_589_nm": 0.287, "abbe_number": null, "onset_of_direct_absorption_at_1_per_μm_eV": 1.83, "onset_above_band_gap_eV": 0.38, "onset_of_direct_absorption_at_10_per_μm_eV": 3.5, "direct_absorption_at_589_nm_per_μm": 3.2, "efficiency_of_an_ideal_solar_cell_0.5_μm_thick_by_direct_absorption_percent": 20.1}, "ground_state": {"method": "r²SCAN", "program": "dft", "energy_above_hull_meV_per_atom": 35, "magnetic_order": "antiferromagnetic"}, "notes_on_the_results": {"notes": ["Spin–orbit coupling takes much of r²SCAN's gap, so this spectrum, which lacks it, may be far from the real one.", "Every transition is moved up by 1.22 eV, which makes the least direct gap 1.70 eV, as in HSE06. The band gap in HSE06 is 1.45 eV, and without phonons nothing is absorbed between the two.", "The transition across r²SCAN's least direct gap is weak: its Kane energy 2|p|²/m is 0.01 eV, as a mean over polarisations (0.00 along a, 0.01 along b and 0.02 along c). That is summed over the 2 transitions within about 0.03 eV of the lowest. The first transition at that point whose mean Kane energy is 1 eV or more lies 2.52 eV higher.", "Some polarisation reaches 1 per μm at 1.80 eV, and at 2.07 eV all of them do, a spread of 0.27 eV. By axis, it is first reached at 2.07 eV along a, 1.89 eV along b and 1.80 eV along c.", "Up to 9 eV, the mean ε₂, smoothed by 0.1 eV, has a peak of 8.9 at 6.9 eV.", "Light of 589 nm lies above the direct gap, so the index there is the real part of a complex one, which we haven't tested and which can change fast with the wavelength. The mean index doesn't rise from 656 nm to 486, where it is 2.75 and 2.73, so it has no Abbe number.", "Sunlight (AM1.5G) offers 30.9 mA/cm² above the band gap of 1.45 eV, of which a film 500 nm thick on a mirror, with no reflection at its front, absorbs 19.1 by direct transitions. With only the radiative loss of a perfect absorber with that gap, a film's efficiency would be 20.1%. That is as uncertain as the absorption near the edge.", "The shift exceeds the gap that it corrects, so the strength of the absorption near the edge is uncertain. Where that absorption is strong, the index is uncertain too, even at long wavelengths. In a magnet one shift for all transitions is crude, and those within an ion's own shell, which colour many such crystals, are missing. With Pu, spin–orbit coupling could lower the edge by anything from almost nothing to about 1.2 eV, and no value from this spectrum is corrected for that. If p, d or f levels of Pu form a band edge, spin–orbit coupling mixes them, which can brighten a weak or forbidden transition, though not one that parity forbids, and can shrink the spread between polarisations. r²SCAN misplaces the f levels of La and Pu, so the transitions from or to them are unreliable.", "The order of its spins splits polarisations that the given structure makes alike, so the spread of the onsets is unsure, and the birefringence may owe something to that order.", "The remaining notes are on the crystal's structure and ground state.", "The ground state's moments on plutonium are the spins alone, without the orbital moments that spin–orbit coupling brings. The real moments on plutonium, and their order, may be quite different, or they may vanish."]}, "run_times": {"this_property": ["HSE06 single point with band energies, 2 runs (36 atoms, 8 k-points, bands at 4 k-points, spin-polarised): 25 to 38 min each on 32 vCPUs (Intel Xeon).", "PBEsol+U single point, 2 runs (36 atoms, 4 k-points, spin-polarised): 40 s to 9.3 min each on 4 vCPUs (Intel Xeon).", "PBEsol+U search for the lowest filling of the orbitals (36 atoms, 4 k-points, spin-polarised, light settings): 3.9 min on 4 vCPUs (Intel Xeon).", "r²SCAN single point with independent-particle optics, 2 runs (36 atoms, 60 k-points, spin-polarised): 8.8 min (1 k-point for the optics, 188 empty bands) and 2.3 h (297 empty bands, k·p interpolation between the k-points) on 16 vCPUs (Intel Xeon).", "Together these used 74 vCPU-hours."]}}